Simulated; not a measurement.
{"formula": "Zr2Au2InAl", "space_group": "Pm", "property": "electric field gradients and quadrupole couplings", "method": {"name": "r²SCAN", "program": "dft", "known_error": "These runs use's own PAW data, which differ from the ground state's."}, "notes": ["The gradients are for atoms at rest. Vzz is the tensor's principal value of largest size. A coupling is the size of eQVzz/h, for the isotope's tabulated quadrupole moment Q (Stone, IAEA, INDC(NDS)-0833, 2021). A site's number counts its element's sites in the structure's order.", "Spin–orbit coupling is left out, which can move the gradients at and beside Au and In. In our tests it moved some heavy elements' by next to nothing, and Bi's in Bi₂Se₃ by over half.", "The remaining notes are on the crystal's structure and ground state.", "In an intermetallic compound, boride, carbide or silicide of a transition metal, the gap in r²SCAN can be too wide as well as too narrow.", "With spin–orbit coupling a gap in r²SCAN is usually too narrow, so it needn't be nearer the real one than the gap without."], "caution": "Some of these results are doubtful; see the notes after them.", "structure": {"cell": {"a": 11.048, "b": 4.511, "c": 11.053, "beta": 109.47}, "sites": [["Zr", "1a", 0, 0, 0], ["Zr", "1a", 0.2465, 0, 0.7413], ["Zr", "1a", 0.494, 0, 0.4934], ["Zr", "1a", 0.7419, 0, 0.2441], ["Zr", "1b", 0.1207, 0.5, 0.3719], ["Zr", "1b", 0.3707, 0.5, 0.121], ["Zr", "1b", 0.6247, 0.5, 0.8705], ["Zr", "1b", 0.8672, 0.5, 0.6168], ["Au", "1a", 0.2507, 0, 0.4938], ["Au", "1a", 0.493, 0, 0.2493], ["Au", "1a", 0.755, 0, 0.0027], ["Au", "1a", 0.9955, 0, 0.7447], ["Au", "1b", 0.1228, 0.5, 0.129], ["Au", "1b", 0.3725, 0.5, 0.8611], ["Au", "1b", 0.6134, 0.5, 0.6128], ["Au", "1b", 0.8615, 0.5, 0.3621], ["In", "1a", 0.4967, 0, 0.9944], ["In", "1a", 0.745, 0, 0.7453], ["In", "1a", 0.994, 0, 0.4925], ["In", "1b", 0.1223, 0.5, 0.8717], ["Al", "1a", 0.2461, 0, 0.2469], ["Al", "1b", 0.3713, 0.5, 0.6181], ["Al", "1b", 0.6177, 0.5, 0.3686], ["Al", "1b", 0.8724, 0.5, 0.1218]], "relaxed_in": "r²SCAN", "starting_structure": "a calculated one from the Open Quantum Materials Database"}, "values": {"sites": {"Zr1": {"Vzz_1e21_V_per_m2": -0.31, "asymmetry": 0.06, "isotope": "91Zr", "quadrupole_coupling_size_MHz": 1.32, "highest_NQR_line_MHz": 0.395}, "Zr2": {"Vzz_1e21_V_per_m2": 0.8, "asymmetry": 0.04, "isotope": "91Zr", "quadrupole_coupling_size_MHz": 3.41, "highest_NQR_line_MHz": 1.02}, "Zr3": {"Vzz_1e21_V_per_m2": 0.66, "asymmetry": 0.73, "isotope": "91Zr", "quadrupole_coupling_size_MHz": 2.81, "highest_NQR_line_MHz": 0.777}, "Zr4": {"Vzz_1e21_V_per_m2": 0.99, "asymmetry": 0.27, "isotope": "91Zr", "quadrupole_coupling_size_MHz": 4.2, "highest_NQR_line_MHz": 1.24}, "Zr5": {"Vzz_1e21_V_per_m2": -0.61, "asymmetry": 0.39, "isotope": "91Zr", "quadrupole_coupling_size_MHz": 2.58, "highest_NQR_line_MHz": 0.751}, "Zr6": {"Vzz_1e21_V_per_m2": 0.39, "asymmetry": 0.99, "isotope": "91Zr", "quadrupole_coupling_size_MHz": 1.67, "highest_NQR_line_MHz": 0.444}, "Zr7": {"Vzz_1e21_V_per_m2": -0.89, "asymmetry": 0.06, "isotope": "91Zr", "quadrupole_coupling_size_MHz": 3.77, "highest_NQR_line_MHz": 1.13}, "Zr8": {"Vzz_1e21_V_per_m2": 0.35, "asymmetry": 0.59, "isotope": "91Zr", "quadrupole_coupling_size_MHz": 1.51, "highest_NQR_line_MHz": 0.427}, "Au1": {"Vzz_1e21_V_per_m2": 7.81, "asymmetry": 0.08, "Vzz_axis": "along a (along its bonds to In and Zr)", "isotope": "197Au", "quadrupole_coupling_size_MHz": 103, "highest_NQR_line_MHz": 51.7}, "Au2": {"Vzz_1e21_V_per_m2": 7.41, "asymmetry": 0.0, "Vzz_axis": "along c (along its bonds to In and Zr)", "isotope": "197Au", "quadrupole_coupling_size_MHz": 98.1, "highest_NQR_line_MHz": 49.0}, "Au3": {"Vzz_1e21_V_per_m2": -7.81, "asymmetry": 0.91, "Vzz_axis": "along b", "isotope": "197Au", "quadrupole_coupling_size_MHz": 103, "highest_NQR_line_MHz": 58.3}, "Au4": {"Vzz_1e21_V_per_m2": 1.29, "asymmetry": 0.12, "Vzz_axis": "at 53° to its shortest bond (to In)", "isotope": "197Au", "quadrupole_coupling_size_MHz": 17.1, "highest_NQR_line_MHz": 8.55}, "Au5": {"Vzz_1e21_V_per_m2": 7.25, "asymmetry": 0.01, "Vzz_axis": "along c (along its bonds to In and Zr)", "isotope": "197Au", "quadrupole_coupling_size_MHz": 95.9, "highest_NQR_line_MHz": 48.0}, "Au6": {"Vzz_1e21_V_per_m2": -6.41, "asymmetry": 0.09, "Vzz_axis": "along c (along its bonds to Al and Zr)", "isotope": "197Au", "quadrupole_coupling_size_MHz": 84.8, "highest_NQR_line_MHz": 42.4}, "Au7": {"Vzz_1e21_V_per_m2": -7.74, "asymmetry": 1.0, "isotope": "197Au", "quadrupole_coupling_size_MHz": 102, "highest_NQR_line_MHz": 59.1}, "Au8": {"Vzz_1e21_V_per_m2": -7.7, "asymmetry": 0.87, "Vzz_axis": "at 25° to its shortest bond (to Al)", "isotope": "197Au", "quadrupole_coupling_size_MHz": 102, "highest_NQR_line_MHz": 57.0}, "In1": {"Vzz_1e21_V_per_m2": 1.15, "asymmetry": 0.42, "isotope": "115In", "quadrupole_coupling_size_MHz": 21.5, "highest_NQR_line_MHz": 3.53}, "In2": {"Vzz_1e21_V_per_m2": 1.5, "asymmetry": 0.9, "isotope": "115In", "quadrupole_coupling_size_MHz": 28.0, "highest_NQR_line_MHz": 4.35}, "In3": {"Vzz_1e21_V_per_m2": 0.56, "asymmetry": 0.19, "isotope": "115In", "quadrupole_coupling_size_MHz": 10.4, "highest_NQR_line_MHz": 1.73}, "In4": {"Vzz_1e21_V_per_m2": 1.3, "asymmetry": 0.73, "isotope": "115In", "quadrupole_coupling_size_MHz": 24.3, "highest_NQR_line_MHz": 3.87}, "Al1": {"Vzz_1e21_V_per_m2": 0.186, "asymmetry": 0.97, "isotope": "27Al", "quadrupole_coupling_size_MHz": 0.659, "highest_NQR_line_MHz": 0.175}, "Al2": {"Vzz_1e21_V_per_m2": -0.32, "asymmetry": 0.38, "isotope": "27Al", "quadrupole_coupling_size_MHz": 1.14, "highest_NQR_line_MHz": 0.333}, "Al3": {"Vzz_1e21_V_per_m2": -0.133, "asymmetry": 0.92, "isotope": "27Al", "quadrupole_coupling_size_MHz": 0.473, "highest_NQR_line_MHz": 0.127}, "Al4": {"Vzz_1e21_V_per_m2": -0.21, "asymmetry": 0.43, "isotope": "27Al", "quadrupole_coupling_size_MHz": 0.742, "highest_NQR_line_MHz": 0.215}}}, "ground_state": {"method": "r²SCAN", "program": "dft", "energy_above_hull_meV_per_atom": 16, "magnetic_order": "none"}, "notes_on_the_results": {"notes": ["By Löwdin's projections in the DFT code, Au1's d orbitals hold 9.41 electrons, and dxy + dx²−y² − (dxz + dyz)/2 − dz² is +0.01, with z along the axis of Vzz; Au3's d orbitals hold 9.42 electrons, and dxy + dx²−y² − (dxz + dyz)/2 − dz² is −0.01, with z along the axis of Vzz; Au7's d orbitals hold 9.42 electrons, and dxy + dx²−y² − (dxz + dyz)/2 − dz² is −0.01, with z along the axis of Vzz. These counts move charge from anions to cations, so they compare only between sites with like neighbours, and to about 0.03 electron. A positive imbalance makes Vzz more positive, but uneven p orbitals, which aren't counted, often outweigh it.", "The gradient at Au1, Au2, Au3, Au4, Au5, Au6, Au7 and Au8 is less sure than the known error says. Those of linear gold(I) were 11 to 38% too small, and those of square-planar gold(III) up to 1.9 mm/s off, most of all where the measured one is near zero.", "Where the asymmetry is near 1, Vzz's sign and axis say little.", "The remaining notes are on the crystal's structure and ground state.", "The ground state's band edges weren't searched for again with spin–orbit coupling, so its gap with that may be too wide."]}, "run_times": {"this_property": ["r²SCAN single point with electric field gradients (24 atoms, 72 k-points): 76 s on 4 vCPUs (Intel Xeon).", "r²SCAN single point (24 atoms, 72 k-points): 57 s on 16 vCPUs (Intel Xeon).", "Together these used 20 vCPU-minutes."]}}